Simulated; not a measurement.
{"formula": "ScCoRuAl", "space_group": "F-43m", "property": "magnetocrystalline anisotropy and orbital moments", "method": {"name": "r²SCAN with spin–orbit coupling, in the projected form, by second variation, summed by tetrahedra", "program": "dft", "known_error": "On 20 ferromagnetic metals in our tests, given their measured structures and orders, it had the measured easy direction for 16 and the anisotropy constant within a factor of two for 10, but another order can reverse its sign. r²SCAN has no unique form for spins that can tilt. On 60 random magnets with small cells, in the DFT code but with smearing, older PAW data and coarser k-meshes, the spin–orbit part in its multicollinear form, which we trust less, differed from the projected form's by a median of 21%, and had the other sign for 6. In the projected form, second variation came within 10% of self-consistent runs for 56 of the 58 of those that had both."}, "notes": ["In the calculated order, spins are opposed in half of the Co–Co pairs at 4.31 Å and in all at 6.10 Å. The real crystal's pattern can be another.", "The anisotropy is for 0 K, and includes the dipolar energy. We haven't tested the orbital moments against measurements.", "The remaining notes are on the crystal's structure and ground state.", "r²SCAN puts the magnetic metals Cr, Fe and Co too low in energy beside many of their compounds, so one that has been made can seem unstable, most of all where that element is among its competing phases.", "r²SCAN can give a metal moments that are too large, or that the real one lacks, and can choose the wrong order."], "values": {"anisotropy_constant_MJ_per_m3": 0.33, "anisotropy_energy_meV_per_magnetic_atom": 0.12, "easy_axis": "[1 −1 1]", "direction_is_clear_of_the_k_point_error": true, "orbital_moments_μB": {"spins along [1 −1 1]": {"Sc": -0.006, "Co": 0.046, "Ru": 0.005}, "spins along [110]": {"Sc": -0.005, "Co": 0.043, "Ru": -0.001}}}, "structure": {"cell": {"a": 6.097}, "sites": [["Sc", "4a", 0, 0, 0], ["Co", "4c", 0.25, 0.25, 0.25], ["Ru", "4d", 0.75, 0.75, 0.75], ["Al", "4b", 0.5, 0.5, 0.5]], "relaxed_in": "r²SCAN", "starting_structure": "a calculated one from the Open Quantum Materials Database"}, "ground_state": {"method": "r²SCAN", "program": "dft", "energy_above_hull_meV_per_atom": 54, "magnetic_order": "antiferromagnetic"}, "notes_on_the_results": {"notes": ["Spin–orbit coupling is added to the collinear state by second variation. In r²SCAN the spin moments within atomic spheres are Sc ±0.06, Co ±1.02 μB.", "The easy axis is [1 −1 1]. Spins at right angles to it, along [110], cost 0.118 meV per magnetic atom more, so K = 0.334 MJ/m³, to within about 0.043 from the k-points and how they are summed. The order has less symmetry than the crystal, and this is for the domain whose spins are reversed by the shortest step along [101] and kept by that along [011].", "In meV per magnetic atom, the energy along [110] less that along [1 −1 1] is made of +0.089 from spin–orbit coupling in second variation with smearing, +0.031 from removing the smearing and −0.001 from the dipolar fields between the atoms (without a sample's shape). Half the change in each element's spin–orbit energy is Sc −0.003, Co +0.049, Ru +0.040, Al +0.001. That splits what two elements cause together equally between them, and would add up to the first part if second order were exact.", "Orbital moments are means over a site's atoms, projected on orthogonalised (Löwdin) atomic orbitals, in second variation, and positive where parallel to the atom's spin.", "The dipolar part is summed over the spin density of the run without spin–orbit coupling. It leaves out each atom's field on itself, taking an atom to be all the points that lie nearest to it. With touching spheres as the atoms, it would be −0.002 meV per magnetic atom, in place of −0.001.", "In its projected form, r²SCAN sees the spin density only along the direction that is being tested, so a tilt of the spins away from that direction has no exchange field.", "The finest k-mesh has 3,136 points. The directions' energies are summed on it by tetrahedra, which have no smearing but converge more slowly with the k-mesh. The density, the spin and orbital moments and the elements' shares have a Gaussian smearing of 0.1 eV. The PAW data and the cutoff, of 561 eV, are the defaults of the DFT code."]}, "run_times": {"this_property": ["r²SCAN single point (8 atoms, 392 k-points, spin-polarised): 27 s on 4 vCPUs (Intel Xeon).", "NumPy and SciPy, dipolar sum over the spin density: 3 s on 4 vCPUs (Intel Xeon).", "r²SCAN single point with force-theorem magnetic anisotropy, continued from the converged state, 2 runs (8 atoms, 392 k-points, spin-polarised): 1.8 min and 4.5 min (3,136-point k-mesh for the non-self-consistent bands) on 4 vCPUs (Intel Xeon).", "Together these used 27 vCPU-minutes."]}}